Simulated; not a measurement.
{"title": "Surface group's replacement, on hydroxylated monoclinic ZrO₂(-111), with 4.5 bridging OH per nm²: EtSH replaces a surface OH with SEt, releasing H₂O", "sort": "surface group's replacement", "process": "Steps of this sort occur in a surface's treatment before or during atomic layer deposition. These molecules and this surface are one of many combinations that were calculated for comparison, and need not be a working process.", "equation": "OH* + EtSH → SEt* + H₂O", "notation": "A star marks what is bound to the surface.", "surface": "hydroxylated monoclinic ZrO₂(-111), with 4.5 bridging OH per nm²", "molecules": ["EtSH, ethanethiol", "H₂O, water"], "series": [{"series": "on several surfaces: EtSH replaces a surface OH with SEt, releasing H₂O", "what_changes": "the surface", "here": "hydroxylated monoclinic ZrO₂(-111), with 4.5 bridging OH per nm²"}, {"series": "on hydroxylated monoclinic ZrO₂(-111), with 4.5 bridging OH per nm²: HY replaces a surface OH with Y, releasing H₂O", "what_changes": "the molecule HY", "here": "EtSH"}], "method": {"slab": "The slab was cut from the bulk crystal, with 3 trilayers, of which the lowest is held. Water was split on it, at places that were sought with the learned potential PET-MAD and ranked in r²SCAN+rVV10. Its back has the same ending, which is held too. The cell has r²SCAN+rVV10's own lattice constants. Every OH bridges two Zr, whereas half of those on the like face of HfO₂ are terminal, so the two differ in their sites as well as their cation. For this record DFT relaxed all but the 45 held atoms of the slab's 126 (Zr₃₆H₁₂O₇₈), in a periodic cell of 11.97 by 12.18 Å at 114° (1.33 nm²) that is 25 Å high.", "dft": "Plane-wave PAW DFT in our DFT code, with a cutoff of 540 eV (around which the plane waves fade out), the Γ point alone, Gaussian smearing of 0.01 eV and a dipole correction. Each gas is one molecule in a box, at the same cutoff. Structures were converged on r²SCAN+rVV10's own forces, to 0.03 eV/Å unless a doubt says otherwise, by our optimiser, in which a learned potential only chooses the next point. Each energy is then a single point with a search for lower electronic states, magnetic ones included. The values in HSE06-D3(BJ), rev-vdW-DF2, RPBE and ωB97M-V are such single points on r²SCAN+rVV10's structures, and not those methods' own minima or saddles. RPBE has no dispersion term, so can put a state that dispersion binds, as it does a large adsorbed molecule, far too high.", "search": "Paths were searched with the potential PET-MAD (PET-MAD-S 1.6, learned from r²SCAN without spin), with D3(BJ) added. From 4 choices of reacting atoms it relaxed 224 poses with the bonds half made, tried to climb from 32 of them to saddles, and drove the bonds from 20 other starts, and found 31 paths, repeats included. A second learned potential made 188 further searches for saddles and relaxed 200 poses of the adsorbed gas. The path that is given began as the second potential's proposal. 2 of the lowest paths were then tried in DFT. A lower path, or another reaction altogether, may exist. Any barrier between the gas and the path's start wasn't searched for in DFT.", "zero_point_terms": "They are harmonic, from the vibrations of 13 atoms at and around the reacting bonds, with all the others held. Each is for r²SCAN+rVV10's own states, and needn't suit a method whose value is between others.", "warnings": "The optimiser's points go through the program's interface for dynamics, which can warn of a trajectory's energy whenever the search jumps to an unrelated structure. A real change of electronic state at a given structure shows against its single point, and is then listed as a doubt."}, "known_errors": ["This sort of step hasn't been checked against measurements. Where 17 of our saddles' energies from the gas were set against experiments, mostly for small molecules on silicon and metals, r²SCAN+rVV10 was off by 0.38 eV on average (70% of their mean size), and too low in 16. On the same structures the error was 0.30 eV (55%) in rev-vdW-DF2, 0.28 eV (51%) in RPBE.", "In 97 random steps of this kind, searched with one potential, a second search with twice the tries found a path more than 0.1 eV lower, or one with no barrier, in 16, where barriers averaged 0.9 eV. Three slower ones hadn't ended, and neither search can find a mechanism that wasn't among its routes.", "On our structures, mostly of non-metals, VASP's single points repeated 133 of r²SCAN+rVV10's barriers to 0.008 eV on average (1% of their mean size), and 159 reaction energies to 0.012 eV (1%). A finer k-mesh moved such values by under 0.01 eV on average (under 1%), and by 0.17 eV at most.", "Energies are electronic ones, extrapolated to no smearing, with no zero-point, thermal or entropy terms and no spin–orbit coupling. They hold for this slab and coverage, and the slab's size wasn't varied for this case."], "doubts": ["Some of these results are doubtful; see the notes after them."], "reacting_bonds": {"site_and_mechanism": "in place of an OH bonded to two Zr, with the molecule's hydrogen going straight to the OH", "bonds_to_form": ["H135–O118", "Zr98–S129"], "bonds_to_break": ["S129–H135"], "bonds_free_to_break_or_stay": ["Zr98–O118", "Zr105–O118"]}, "outcome": "No barrier was found along this path. DFT followed it downhill to the reacted state. It starts 0.01 eV above the reactants apart, with the gas's nearest atom 2.6 Å from one of the surface's. The gas can also stay whole, as the adsorbed complex, and the barrier from that is unknown. The path's largest rise is from the path's end to the products apart.", "values": [{"quantity": "barrier from the path's start to its end", "definition": "No saddle was found, in r²SCAN+rVV10. The other methods didn't test that.", "eV": {"r²SCAN+rVV10": 0.0}}, {"quantity": "largest rise", "definition": "Each method's own largest rise from one state to a later one, between the reactants and the products, among the states that it calculated, but for the adsorbed complex. In r²SCAN+rVV10 it's from the path's end to the products apart.", "eV": {"r²SCAN+rVV10": 1.09, "HSE06-D3(BJ)": 1.02, "rev-vdW-DF2": 0.97, "RPBE": 0.58, "ωB97M-V": 1.04}, "agreement": "The slab's 4 methods with dispersion span 0.12 eV, or 11% of r²SCAN+rVV10's value.", "zero_point_term_to_add_eV": {"r²SCAN+rVV10": -0.08}}, {"quantity": "adsorption energy", "definition": "The energy of the adsorbed complex less that of the reactants apart. It's negative where the gas binds, before it reacts. Only places near the reacting sites were searched.", "eV": {"r²SCAN+rVV10": -0.93, "HSE06-D3(BJ)": -1.04, "rev-vdW-DF2": -0.81, "RPBE": 0.04, "ωB97M-V": -0.95}, "agreement": "The slab's 4 methods with dispersion agree on the sign, and span 0.23 eV, or 25% of r²SCAN+rVV10's value. RPBE, without dispersion, has the opposite sign to r²SCAN+rVV10.", "zero_point_term_to_add_eV": {"r²SCAN+rVV10": 0.05}}, {"quantity": "reaction energy", "definition": "The energy of the products apart less that of the reactants apart. It's negative where the step releases energy. The surface after was relaxed from this path's end, and may not be in its lowest form.", "eV": {"r²SCAN+rVV10": -0.2, "HSE06-D3(BJ)": -0.5, "rev-vdW-DF2": -0.17, "RPBE": 0.24, "ωB97M-V": -0.21}, "agreement": "The slab's 4 methods with dispersion agree on the sign, and span 0.33 eV, or 165% of r²SCAN+rVV10's value. RPBE, without dispersion, has the opposite sign to r²SCAN+rVV10.", "zero_point_term_to_add_eV": {"r²SCAN+rVV10": 0.01}}, {"quantity": "reaction energy before anything leaves", "definition": "The energy of the path's end less that of the reactants apart.", "eV": {"r²SCAN+rVV10": -1.29, "HSE06-D3(BJ)": -1.52, "rev-vdW-DF2": -1.14, "RPBE": -0.34, "ωB97M-V": -1.25}, "agreement": "The slab's 4 methods with dispersion agree on the sign, and span 0.38 eV, or 29% of r²SCAN+rVV10's value. RPBE, without dispersion, has the same sign as r²SCAN+rVV10.", "zero_point_term_to_add_eV": {"r²SCAN+rVV10": 0.09}}, {"quantity": "desorption energy of what leaves", "definition": "The energy of the products apart less that of the path's end. It includes the surface's relaxation afterwards, and no barrier to it was searched for.", "eV": {"r²SCAN+rVV10": 1.09, "HSE06-D3(BJ)": 1.02, "rev-vdW-DF2": 0.97, "RPBE": 0.58, "ωB97M-V": 1.04}, "agreement": "The slab's 4 methods with dispersion agree on the sign, and span 0.12 eV, or 11% of r²SCAN+rVV10's value. RPBE, without dispersion, has the same sign as r²SCAN+rVV10.", "zero_point_term_to_add_eV": {"r²SCAN+rVV10": -0.08}}], "notes": ["A separate search over sites and conformers found no product of this equation alone that lies more than 0.05 eV below this path's.", "DFT's first path had no barrier, and ended on the surface, before anything left, at -1.04 eV from the reactants apart in r²SCAN+rVV10. It then tried the proposed paths whose products the potential put lower. This record gives the second path. The first's last energy is -0.04 eV."], "states": {"about": "All of these are r²SCAN+rVV10's, unless a key names another method. An atom's number is its place in the cell, and a bonded neighbour is any atom within about 1.3 times the sum of the covalent radii, which at a saddle can be a mere contact. Energies count from the surface before the step, with any arriving gas far away. Stiff vibrations are the harmonic ones above 1300 cm⁻¹, of the atoms around the reacting bonds alone. A slab's gap and edges are those of the whole thin slab at its k-points, surface states and underside included, so they aren't the material's own. Where a molecule has no bound empty level, its LUMO is a state of its box. The dipole is the whole cell's, and is positive where its positive end is on top.", "in_order": [{"state": "the surface before the step", "is": "a minimum", "lengths_Å": {"Zr98–O118": 2.19, "Zr105–O118": 2.36}, "stiff_vibrations_per_cm": [3777], "bonded_neighbours_Å": {"Zr98": "O109 2.08, O94 2.15, O88 2.16, O118 2.19, O108 2.20, O85 2.21, O76 2.27", "Zr105": "O84 2.07, O85 2.14, O108 2.17, O112 2.18, O115 2.22, O110 2.27, O118 2.36", "O118": "H126 0.96, Zr98 2.19, Zr105 2.36"}, "bader_charges_e": {"Zr98": 2.67, "Zr105": 2.7, "O118": -1.26}, "gap_eV": {"r²SCAN+rVV10": 4.43, "HSE06-D3(BJ)": 5.56}, "band_edges_from_the_vacuum_eV": {"r²SCAN+rVV10": {"highest_filled": -6.52, "lowest_empty": -2.09}, "HSE06-D3(BJ)": {"highest_filled": -7.22, "lowest_empty": -1.67}}, "dipole_e_Å": 0.0}, {"state": "the arriving gas", "is": "a molecule of C₂H₆S", "lengths_Å": {"S129–H135": 1.34}, "bonded_neighbours_Å": {"S129": "H135 1.34, C128 1.82", "H135": "S129 1.34"}, "bader_charges_e": {"S129": 0.0, "H135": -0.06}, "homo_lumo_gap_eV": {"r²SCAN+rVV10": 5.41, "HSE06-D3(BJ)": 5.79}}, {"state": "the adsorbed complex", "is": "a minimum off the path, the lowest that was found with the gas whole, which may lie at another site", "energy_eV": -0.93, "lengths_Å": {"S129–H135": 1.35, "S129–Zr102": 2.87, "H131–Zr103": 2.98}, "bonded_neighbours_Å": {"Zr102": "O81 2.03, O108 2.05, O96 2.10, O114 2.11, O111 2.23, O88 2.33, S129 2.87", "Zr103": "O82 2.06, O86 2.14, O114 2.16, O107 2.16, O117 2.22, O111 2.27, O119 2.39", "S129": "H135 1.35, C128 1.83, Zr102 2.87", "H131": "C127 1.09", "H135": "S129 1.35"}, "bader_charges_e": {"Zr102": 2.64, "Zr103": 2.7, "S129": -0.1, "H131": -0.01, "H135": 0.06, "sum over the atoms from the gas": 0.04}, "gap_eV": {"r²SCAN+rVV10": 4.39, "HSE06-D3(BJ)": 5.42}, "dipole_e_Å": 0.22, "other_bonds_since_the_reactants": "Zr102–S129 formed"}, {"state": "the path's start", "is": "no minimum, but the point from which DFT's free relaxation began, as the potential's search placed it", "energy_eV": 0.01, "lengths_Å": {"H135–O118": 2.61, "Zr98–S129": 4.43, "S129–H135": 1.34, "Zr98–O118": 4.08, "Zr105–O118": 2.02}}, {"state": "the path's end", "is": "a minimum", "energy_eV": -1.29, "lengths_Å": {"H135–O118": 1.0, "Zr98–S129": 2.61, "S129–H135": 2.11, "Zr98–O118": 3.95, "Zr105–O118": 2.31}, "bonded_neighbours_Å": {"Zr98": "O109 2.09, O88 2.11, O94 2.15, O108 2.19, O85 2.20, O76 2.31, S129 2.61", "Zr105": "O84 2.03, O110 2.15, O85 2.18, O108 2.21, O115 2.21, O112 2.23, O118 2.31", "O118": "H126 0.97, H135 1.00, Zr105 2.31", "S129": "C128 1.83, Zr98 2.61", "H135": "O118 1.00"}, "bader_charges_e": {"Zr98": 2.6, "Zr105": 2.71, "O118": -1.23, "S129": -0.61, "H135": 0.61}, "gap_eV": {"r²SCAN+rVV10": 3.63, "HSE06-D3(BJ)": 4.5}, "dipole_e_Å": -0.03}, {"state": "the surface after the step", "is": "a minimum", "lengths_Å": {"Zr98–S129": 2.67}, "bonded_neighbours_Å": {"Zr98": "O109 2.08, O88 2.14, O94 2.15, O108 2.19, O85 2.20, O76 2.26, S129 2.67", "Zr105": "O84 2.07, O85 2.16, O112 2.18, O108 2.20, O110 2.21, O115 2.22, S129 2.81", "S129": "C128 1.83, Zr98 2.67, Zr105 2.81"}, "bader_charges_e": {"Zr98": 2.61, "Zr105": 2.65, "S129": -0.62}, "gap_eV": {"r²SCAN+rVV10": 3.67, "HSE06-D3(BJ)": 4.56}, "band_edges_from_the_vacuum_eV": {"r²SCAN+rVV10": {"highest_filled": -5.8, "lowest_empty": -2.14}, "HSE06-D3(BJ)": {"highest_filled": -6.29, "lowest_empty": -1.73}}, "dipole_e_Å": -0.03, "other_bonds_since_the_reactants": "Zr105–S129 formed"}, {"state": "the leaving gas", "is": "a molecule of H₂O", "lengths_Å": {"H135–O118": 0.96}, "stiff_vibrations_per_cm": [1641, 3812, 3912], "bonded_neighbours_Å": {"O118": "H135 0.96, H126 0.96", "H135": "O118 0.96"}, "bader_charges_e": {"O118": -1.14, "H135": 0.57}, "homo_lumo_gap_eV": {"r²SCAN+rVV10": 7.22, "HSE06-D3(BJ)": 7.97}}]}, "structures": {"about": "Positions in Å of the reacting groups and the atoms that hold them, with the vacuum along +z. The slab is periodic in its plane, so two bonded atoms may be printed a cell apart. The minima and saddles are r²SCAN+rVV10's.", "the path's start": "O76 -4.00 9.41 12.11; O84 0.46 10.15 13.22; O85 -2.35 11.06 13.51; O88 -3.22 7.43 13.63; O94 -4.68 11.25 14.49; Zr98 -3.59 9.43 14.20; Zr105 -0.60 11.03 14.91; O108 -1.71 8.97 15.00; O109 -5.49 8.85 14.78; O110 0.84 12.63 14.79; O112 -1.70 12.92 15.14; O115 1.17 9.96 15.69; O118 -0.95 10.97 16.90; H126 -1.36 11.79 17.19; C127 -6.01 10.13 19.98; C128 -4.65 10.61 19.51; S129 -3.78 9.26 18.63; H130 -6.55 10.94 20.46; H131 -6.61 9.76 19.14; H132 -5.90 9.32 20.70; H133 -4.75 11.46 18.83; H134 -4.03 10.91 20.35; H135 -2.56 9.83 18.60", "the path's end": "O76 -4.00 9.40 12.08; O84 0.48 10.22 13.18; O85 -2.35 11.04 13.51; O88 -3.19 7.46 13.67; O94 -4.70 11.26 14.45; Zr98 -3.59 9.42 14.35; Zr105 -0.56 10.98 14.76; O108 -1.53 9.01 14.94; O109 -5.58 8.84 14.57; O110 0.86 12.60 14.83; O112 -1.68 12.88 15.15; O115 1.14 9.93 15.70; O118 -1.13 11.04 16.99; H126 -1.56 11.90 17.04; C127 -6.11 8.86 18.16; C128 -5.13 9.90 17.64; S129 -3.59 9.19 16.95; H130 -6.98 9.34 18.60; H131 -6.46 8.21 17.36; H132 -5.63 8.22 18.90; H133 -5.59 10.54 16.87; H134 -4.84 10.58 18.44; H135 -1.87 10.38 17.16"}, "notes_on_the_results": {"doubts": ["The old group bridged, but at the path's end S129 has no bond to Zr105. The new group takes that place only once the old one has gone, as the reaction energy includes."]}, "run_times": ["search for the step's paths with the learned potential PET-MAD and D3(BJ) (135 atoms): 2,915 s on 16 vCPUs (Intel Xeon).", "first guesses at the step's saddles with the learned potential PET-MAD and D3(BJ) (135 atoms): 347 s on 16 vCPUs (Intel Xeon).", "searches for saddles and their ends with a learned potential, and not DFT, 3 runs (135 atoms): 14 to 91 s each on one shared H100.", "turning groups about their bonds, with no energies: 2 s on 4 vCPUs (Intel Xeon).", "relaxations with a learned potential, and not DFT, 2 runs (132 to 135 atoms): 29 to 43 s each on one shared H100.", "checks of the proposed structures with the learned potential PET-MAD and D3(BJ), 2 runs (135 atoms): 48 to 516 s each on 8 vCPUs (AMD EPYC).", "r²SCAN+rVV10 relaxation in our DFT code, with the learned potential PET-MAD choosing the steps, 25 runs (126 to 135 atoms): 38 to 266 s each on 16 vCPUs (AMD EPYC, AMD EPYC 9755, Intel Xeon).", "r²SCAN+rVV10 single point in our DFT code, with a search for lower electronic states, 29 runs (126 to 135 atoms): 76 to 371 s each on 16 vCPUs (AMD EPYC, AMD EPYC 9755, Intel Xeon).", "r²SCAN+rVV10 relaxation of a molecule in our DFT code, with the learned potential PET-MAD choosing the steps, 3 runs (3 to 9 atoms): 17 to 36 s each on 8 vCPUs (AMD EPYC, AMD EPYC 9755, Intel Xeon).", "r²SCAN+rVV10 single point of a molecule in our DFT code, with a search for lower electronic states, 3 runs (3 to 9 atoms): 19 to 31 s each on 8 vCPUs (AMD EPYC, AMD EPYC 9755, Intel Xeon).", "r²SCAN+rVV10 search for saddles and their ends in our DFT code, with the learned potential PET-MAD choosing the steps, 2 runs (135 atoms): 625 to 700 s each on 16 vCPUs (AMD EPYC 9755, Intel Xeon).", "search for the lowest product with the learned potential PET-MAD and D3(BJ) (135 atoms): 615 s on 16 vCPUs (AMD EPYC).", "rev-vdW-DF2 single point in our DFT code, with a search for lower electronic states, 3 runs (126 to 132 atoms): 47 to 55 s each on 16 vCPUs (AMD EPYC).", "RPBE single point in our DFT code, with a search for lower electronic states, 3 runs (126 to 132 atoms): 30 to 62 s each on 16 vCPUs (AMD EPYC).", "HSE06-D3(BJ) single point in our DFT code, with a search for lower electronic states (132 atoms): 430 s on 16 vCPUs (AMD EPYC).", "ωB97M-V single point in our DFT code, with a search for lower electronic states (132 atoms): 2,521 s on 16 vCPUs (AMD EPYC 9755).", "rev-vdW-DF2 single point of a molecule in our DFT code, with a search for lower electronic states, 3 runs (3 to 9 atoms): 19 to 37 s each on 8 vCPUs (AMD EPYC, Intel Xeon).", "RPBE single point of a molecule in our DFT code, with a search for lower electronic states, 3 runs (3 to 9 atoms): 13 to 17 s each on 8 vCPUs (Intel Xeon).", "HSE06-D3(BJ) single point of a molecule in our DFT code, with a search for lower electronic states, 3 runs (3 to 9 atoms): 27 to 28 s each on 8 vCPUs (AMD EPYC 9755, Intel Xeon).", "ωB97M-V single point of a molecule in our DFT code, with a search for lower electronic states, 3 runs (3 to 9 atoms): 75 to 95 s each on 8 vCPUs (AMD EPYC, Intel Xeon).", "HSE06-D3(BJ) single point in our DFT code, with a search for lower electronic states, 2 runs (126 atoms): 22 to 25 s each on one H200.", "ωB97M-V single point in our DFT code, with a search for lower electronic states, 2 runs (126 atoms): 35 to 45 s each on one H200.", "rev-vdW-DF2 single points on 3 structures in our DFT code, with a search for lower electronic states, 2 runs (135 atoms): 145 to 452 s each on 16 vCPUs (AMD EPYC, Intel Xeon).", "RPBE single points on 3 structures in our DFT code, with a search for lower electronic states, 2 runs (135 atoms): 122 to 128 s each on 16 vCPUs (AMD EPYC, Intel Xeon).", "HSE06-D3(BJ) single points on 3 structures in our DFT code, with a search for lower electronic states, 2 runs (135 atoms): 1,016 to 2,009 s each on 16 vCPUs (AMD EPYC, Intel Xeon).", "ωB97M-V single points on 3 structures in our DFT code, with a search for lower electronic states, 2 runs (135 atoms): 4,313 to 7,715 s each on 16 vCPUs (AMD EPYC, Intel Xeon).", "r²SCAN+rVV10 force constants by finite differences in our DFT code, 8 runs (126 to 135 atoms): 178 to 1,749 s each on 16 vCPUs (AMD EPYC, AMD EPYC 9755, Intel Xeon).", "r²SCAN+rVV10 force constants by finite differences in our DFT code, 3 runs (3 to 9 atoms): 87 to 168 s each on 8 vCPUs (AMD EPYC, Intel Xeon)."]}